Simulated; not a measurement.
{"formula": "BaCe2ZnP4", "space_group": "Cmcm", "property": "effective masses", "method": {"name": "r²SCAN+rVV10 without spin–orbit coupling or phonons, as the bare bands' conductivity masses, averaged over each edge's carriers at 300 K", "program": "The DFT code and BoltzTraP2 26.3.1"}, "notes": ["A carrier's mass is the harmonic mean over directions.", "The distance to the next band is the least at one k-point, among the states within 0.1 eV of the edge.", "A density-of-states mass gives the effective density of states at 300 K, and can lie under the conductivity mass where a band isn't parabolic.", "Coordinates of k are in the reciprocal axes of the conventional cell.", "The remaining notes are on the crystal's structure and ground state.", "r²SCAN leaves the 4f electron of trivalent Ce at the Fermi level, which can make an insulator a metal. A partly filled 4f shell has several states in r²SCAN, and a calculation can end in one that is up to 0.1 eV per atom above the lowest."], "caution": "Some of these results are doubtful; see the notes after them.", "values": {"electron_mass_mₑ": 3.2, "electron_masses_by_direction_mₑ": {"along a": 1.6, "along c": 6.0, "along b": 6.2}, "electron_density_of_states_mass_mₑ": 2.5, "effective_density_of_conduction_states_at_300_K_per_cm3": 9.9e+19, "conduction_bottom_at": "zone-boundary point k = (0, 1, 0)", "distance_to_the_next_conduction_band_eV": 0.0, "hole_mass_mₑ": 1.8, "hole_masses_by_direction_mₑ": {"along c": 0.98, "along a": 2.3, "along b": 4.2}, "hole_density_of_states_mass_mₑ": 4.0, "effective_density_of_valence_states_at_300_K_per_cm3": 2e+20, "valence_top_at": "near k = (0.19, 0, 0)", "distance_to_the_next_valence_band_eV": 0.0}, "structure": {"cell": {"a": 4.13, "b": 13.932, "c": 13.795}, "sites": [["Ba", "4c", 0, 0.1088, 0.25], ["Ce", "8f", 0, 0.3674, 0.0571], ["Zn", "4c", 0, 0.8414, 0.25], ["P", "4a", 0, 0, 0], ["P", "4c", 0, 0.433, 0.25], ["P", "8f", 0, 0.2599, 0.6125]], "relaxed_in": "r²SCAN+rVV10", "starting_structure": "a calculated one from the Alexandria database"}, "ground_state": {"method": "r²SCAN+rVV10", "program": "dft", "energy_above_hull_meV_per_atom": 45, "magnetic_order": "none"}, "notes_on_the_results": {"notes": ["The conduction band may be cerium's 4f, which r²SCAN misplaces.", "The remaining notes are on the crystal's structure and ground state.", "At its size, the gap in r²SCAN+rVV10 is typically 20 to 40% too narrow, by our tests, and can be under half the real one.", "Its Ce comes out tetravalent, with no moment, which is doubtful in a compound without N, O, F or Cl: in our tests Ce was trivalent in all 30 such compounds that had a gap and a measured structure, though most of their formulas ask for that. So the real crystal, if it exists, may have moments on Ce, and then a narrower gap or none, whatever the method's usual error."], "on_the_method": {"known_error": "We have no test on bands as narrow as its electrons', whose masses depend strongly on the functional, and whose real carriers often hop as small polarons."}}, "run_times": {"this_property": ["r²SCAN+rVV10 single point with band energies, 6 runs (16 atoms, 80 k-points): from 18 s (bands at 40 k-points) to 64 s (bands at 320 k-points) on 16 vCPUs (Intel Xeon), summing to 4.3 min.", "BoltzTraP2, band interpolation and Boltzmann transport (16 atoms, 29 bands, 754 irreducible k-points): 26 s on 4 vCPUs (AMD EPYC).", "Together these used 71 vCPU-minutes."]}}